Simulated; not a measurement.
{"formula": "Pr2NiO4", "space_group": "P4_2/ncm", "property": "effective masses", "method": {"name": "r²SCAN+U without spin–orbit coupling or phonons, as the bare bands' conductivity masses, averaged over each edge's carriers at 300 K", "program": "Our DFT code and BoltzTraP2 26.3.1", "known_error": "We have no test on magnets, whose masses depend strongly on the functional and the U."}, "notes": ["A carrier's mass is the harmonic mean over directions.", "The distance to the next band is the least at one k-point, among the states within 0.1 eV of the edge.", "Real 4f levels, which are left out, can lie within the gap, and then take the place of a band edge.", "The moments are held in their order, which a real crystal may have lost at 300 K. Another order, even of nearly the same energy, can halve or double a heavy mass.", "Values are capped at 50 mₑ. A heavier mass is only rough, and the interpolation's noise can make it far too light.", "These masses can depend strongly on the U, and with the same U two codes differed by a quarter in one of our tests. Real carriers in such a crystal may hop as small polarons, which are left out.", "The remaining notes are on the crystal's structure and ground state.", "Pr is calculated as trivalent, with its 4f electrons held in the core, so their moment and levels are left out. Its PAW file is pslibrary's, regenerated with an added f projector that was set by agreement with VASP.", "Pr's filled 4f level can really lie above the anions' bands, and narrow the gap greatly.", "In our tests on oxides of divalent Mn or Ni, the gap in r²SCAN with a U was mostly too narrow, by up to 1.8 eV.", "r²SCAN+U can choose the wrong magnetic order, or give one to a crystal that really has none."], "values": {"electron_mass_mₑ": 0.65, "electron_masses_by_direction_mₑ": {"in the ab plane": 0.58, "along c": 0.87}, "electron_density_of_states_mass_mₑ": 0.66, "effective_density_of_conduction_states_at_300_K_per_cm3": 1.3e+19, "conduction_bottom_at": "Γ", "distance_to_the_next_conduction_band_of_its_spin_eV": 0.31, "hole_mass_mₑ": 1.1, "hole_masses_by_direction_mₑ": {"in the ab plane": 0.76, "along c": "over 50"}, "hole_density_of_states_mass_mₑ": 4.3, "effective_density_of_valence_states_at_300_K_per_cm3": 2.3e+20, "valence_top_at": "X", "distance_to_the_next_valence_band_of_its_spin_eV": 0.0}, "structure": {"origin_choice": 2, "cell": {"a": 5.518, "c": 12.312}, "sites": [["Pr", "8i", 0.0125, 0.0125, 0.1361], ["Ni", "4c", 0, 0, 0.5], ["O", "4a", 0.75, 0.25, 0], ["O", "4e", 0.25, 0.25, 0.4781], ["O", "8i", 0.0426, 0.0426, 0.6776]], "relaxed_in": "r²SCAN+U (U = 2.4 eV on Ni)", "starting_structure": "a measured one from the Crystallography Open Database"}, "ground_state": {"method": "r²SCAN+U", "program": "our DFT code", "energy_above_hull_meV_per_atom": 10, "magnetic_order_without_4f_moments": "antiferromagnetic"}, "notes_on_the_results": {"notes": ["Holes, whose edge lies at X: 0.76 mₑ in the ab plane and 1500 along c, with a harmonic mean of 1.13. Their density-of-states mass, with all bands and valleys, is 4.33 mₑ. At the edge's own wavevector, the next band of its spin lies 0.01 eV lower. Among the states within 0.1 eV of the edge, that vertical distance falls to zero."]}, "run_times": {"this_property": ["Our DFT code, r²SCAN+U single point with band energies, 6 runs (28 atoms, 100 k-points, spin-polarised): from 31 s (bands at 20 k-points) to 2.5 min (bands at 320 k-points) on 16 vCPUs (AMD EPYC), summing to 8.4 min.", "BoltzTraP2, band interpolation and Boltzmann transport (28 atoms, 8 bands, 537 irreducible k-points): 17 s on 4 vCPUs (AMD EPYC).", "Together these used 2.3 vCPU-hours."]}}